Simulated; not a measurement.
{"series": "Core levels of the products of the adsorption of the compounds MF3 on Si(111), with one H on each top Si atom", "what_changes": "the central atom M", "about": "These values are gathered from the members' own records, and the series may have further members that aren't given here. A pair of members is compared in the methods that have both. The methods disagree on it if two put it in opposite orders, each by more than any stated margin, and it's otherwise too close to tell if one is within that margin. Signs are counted likewise. A percentage is null where the mean size is within the margin. Agreement between methods doesn't show that they're right.", "quantities": [{"quantity": "F 1s binding energy from the clean face's vacuum level, in eV", "methods_and_checks": ["Plane-wave PAW DFT in VASP 6.6.1, as the difference of total energies with and without a core hole, corrected on a surface for the hole's periodic images. Each functional takes the same structure, which r²SCAN+rVV10 in our DFT code relaxed, mostly from a learned potential's proposal. Each element's binding energies are tied to one measured line, so the functionals' agreement on their size shows little, and it's their changes between members that test them. The runs have a frozen core, and on our test molecules r²SCAN's 2p shifts of Al, Si, P and S were on average 6 to 7% larger than all-electron PySCF's, by up to 0.6 eV, and some metals' were off by as large a share or more. A small shift whose initial- and final-state parts nearly cancel can be off by a larger one. A member with unlike atoms of an element gives the sort that its note names. Unless the quantity names an element, that atom can be of another element from one member to the next, as the one that binds comes first. Outside metals each face has its own zero, its vacuum level, so a change of binding energy between faces includes that of their potentials, and spectra wouldn't show it as it stands. Members can differ in their site and coverage, and their own records have the known errors."], "members": [{"member": "NF3", "note": "1s of F, bonded to Si of the surface", "r²SCAN": 690.42, "HSE06": 690.32, "PBEsol": 690.33}, {"member": "ClF3", "note": "1s of F, bonded to Si of the surface", "r²SCAN": 690.12, "HSE06": 690.01, "PBEsol": 690.06}], "agreement": {"margin": 0.1, "all methods": {"on_each_member's_sign": {"agree": 2, "disagree": 0}, "on_each_pair's_order": {"agree": 1, "disagree": 0}}, "HSE06 against r²SCAN": {"on_each_member's_sign": {"agree": 2, "disagree": 0}, "on_each_pair's_order": {"agree": 1, "disagree": 0}, "mean_difference": -0.105, "mean_absolute_difference_as_percent_of_the_mean_size": 0.0, "mean_absolute_difference_in_changes_between_members_as_percent_of_their_mean_size": 3.3}, "PBEsol against r²SCAN": {"on_each_member's_sign": {"agree": 2, "disagree": 0}, "on_each_pair's_order": {"agree": 1, "disagree": 0}, "mean_difference": -0.075, "mean_absolute_difference_as_percent_of_the_mean_size": 0.0, "mean_absolute_difference_in_changes_between_members_as_percent_of_their_mean_size": 10.0}}}, {"quantity": "shift of the named atom's line from the free molecule's, in eV", "methods_and_checks": ["Plane-wave PAW DFT in VASP 6.6.1, as the difference of total energies with and without a core hole, corrected on a surface for the hole's periodic images. Each functional takes the same structure, which r²SCAN+rVV10 in our DFT code relaxed, mostly from a learned potential's proposal. Each element's binding energies are tied to one measured line, so the functionals' agreement on their size shows little, and it's their changes between members that test them. The runs have a frozen core, and on our test molecules r²SCAN's 2p shifts of Al, Si, P and S were on average 6 to 7% larger than all-electron PySCF's, by up to 0.6 eV, and some metals' were off by as large a share or more. A small shift whose initial- and final-state parts nearly cancel can be off by a larger one. A member with unlike atoms of an element gives the sort that its note names. Unless the quantity names an element, that atom can be of another element from one member to the next, as the one that binds comes first. Outside metals each face has its own zero, its vacuum level, so a change of binding energy between faces includes that of their potentials, and spectra wouldn't show it as it stands. Members can differ in their site and coverage, and their own records have the known errors."], "members": [{"member": "NF3", "note": "1s of F, bonded to Si of the surface; counted from free NF3's F bonded to N", "r²SCAN": -4.37, "HSE06": -4.53, "PBEsol": -4.44}, {"member": "ClF3", "note": "1s of F, bonded to Si of the surface; counted from free ClF3's F bonded to Cl (the mean of 3 such atoms, at 693.16 eV in r²SCAN, which lie from 692.35 to 694.77)", "r²SCAN": -3.04, "HSE06": -3.1, "PBEsol": -3.12}], "agreement": {"margin": 0.1, "all methods": {"on_each_member's_sign": {"agree": 2, "disagree": 0}, "on_each_pair's_order": {"agree": 1, "disagree": 0}}, "HSE06 against r²SCAN": {"on_each_member's_sign": {"agree": 2, "disagree": 0}, "on_each_pair's_order": {"agree": 1, "disagree": 0}, "mean_difference": -0.11, "mean_absolute_difference_as_percent_of_the_mean_size": 3.0, "mean_absolute_difference_in_changes_between_members_as_percent_of_their_mean_size": 7.5}, "PBEsol against r²SCAN": {"on_each_member's_sign": {"agree": 2, "disagree": 0}, "on_each_pair's_order": {"agree": 1, "disagree": 0}, "mean_difference": -0.075, "mean_absolute_difference_as_percent_of_the_mean_size": 2.0, "mean_absolute_difference_in_changes_between_members_as_percent_of_their_mean_size": 0.8}}}, {"quantity": "shift from the substrate's own line, of a surface atom that the species has changed, in eV", "methods_and_checks": ["Plane-wave PAW DFT in VASP 6.6.1, as the difference of total energies with and without a core hole, corrected on a surface for the hole's periodic images. Each functional takes the same structure, which r²SCAN+rVV10 in our DFT code relaxed, mostly from a learned potential's proposal. Each element's binding energies are tied to one measured line, so the functionals' agreement on their size shows little, and it's their changes between members that test them. The runs have a frozen core, and on our test molecules r²SCAN's 2p shifts of Al, Si, P and S were on average 6 to 7% larger than all-electron PySCF's, by up to 0.6 eV, and some metals' were off by as large a share or more. A small shift whose initial- and final-state parts nearly cancel can be off by a larger one. A member with unlike atoms of an element gives the sort that its note names. Unless the quantity names an element, that atom can be of another element from one member to the next, as the one that binds comes first. Outside metals each face has its own zero, its vacuum level, so a change of binding energy between faces includes that of their potentials, and spectra wouldn't show it as it stands. Members can differ in their site and coverage, and their own records have the known errors."], "members": [{"member": "NF3", "note": "2p3/2 of surface Si bonded to 2 Si, and to F and N of the species", "r²SCAN": 1.74, "HSE06": 1.78, "PBEsol": 1.53}, {"member": "ClF3", "note": "2p3/2 of surface Si bonded to 3 Si, and to F of the species", "r²SCAN": 1.06, "HSE06": 1.07, "PBEsol": 0.95}], "agreement": {"margin": 0.1, "all methods": {"on_each_member's_sign": {"agree": 2, "disagree": 0}, "on_each_pair's_order": {"agree": 1, "disagree": 0}}, "HSE06 against r²SCAN": {"on_each_member's_sign": {"agree": 2, "disagree": 0}, "on_each_pair's_order": {"agree": 1, "disagree": 0}, "mean_difference": 0.025, "mean_absolute_difference_as_percent_of_the_mean_size": 1.8, "mean_absolute_difference_in_changes_between_members_as_percent_of_their_mean_size": 4.4}, "PBEsol against r²SCAN": {"on_each_member's_sign": {"agree": 2, "disagree": 0}, "on_each_pair's_order": {"agree": 1, "disagree": 0}, "mean_difference": -0.16, "mean_absolute_difference_as_percent_of_the_mean_size": 11.4, "mean_absolute_difference_in_changes_between_members_as_percent_of_their_mean_size": 14.7}}}]}